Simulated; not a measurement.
{"formula": "RbCuCl3", "space_group": "C2/c", "property": "magnetic ground state among collinear orders", "method": {"name": "r²SCAN", "program": "dft", "known_error": "On insulators without a U in our tests, it told rightly whether a magnet has a net moment or is an antiferromagnet in 124 of 135, missed measured ordered moments by 0.4 μB on average, and gave an order to 9 of 22 that really have none. Its competing phases and elements may have used any of our builds. Put on one zero, their energies agreed within 0.13 meV per atom in nine of ten, but about one magnetic run in fifty ended in another state."}, "notes": ["The moments are spins alone, and a site's is that within a sphere whose radius is about 0.4 of its atom's shortest bond.", "A label such as Cu2 counts that element's sites, in the structure's order.", "A measured crystal that otherwise matches it is reported with a distortion to a lower symmetry, which the calculated one lacks.", "A real form can lie above another if it is made at high pressure or temperature. DFT can also misrank two forms, as r²SCAN puts rutile above anatase, and hcp Co above bcc."], "caution": "Some of these results are doubtful; see the notes after them.", "values": {"magnetic_order": "antiferromagnetic", "kind_of_order_is_decided_in_this_method": true, "net_moment_μB_per_formula_unit": 0.0, "site_moments_μB": {"Cu2": [0.58, -0.58], "Cu1": [0.58, -0.58], "Cl1": [0.15, -0.15], "Cl2": [0.09, -0.09], "Cl3": [0.08, -0.08]}, "list_of_orders": [{"order": "the ground state's order (spins opposed in none of the Cu1–Cu2 pairs at 3.11 Å, all of the Cu2–Cu2 pairs at 6.94 Å and half at 6.98 Å)", "energy_meV_per_magnetic_atom": -4.9}, {"order": "spins opposed in none of the Cu1–Cu2 pairs at 3.11 Å, none of the Cu2–Cu2 pairs at 6.94 Å and all at 6.98 Å", "energy_meV_per_magnetic_atom": -4.3}, {"order": "spins opposed in half of the Cu1–Cu2 pairs at 3.11 Å, all of the Cu2–Cu2 pairs at 6.94 Å and half at 6.98 Å", "energy_meV_per_magnetic_atom": -0.2}, {"order": "parallel spins", "energy_meV_per_magnetic_atom": 0}, {"order": "spins opposed in all of the Cu1–Cu2 pairs at 3.11 Å, none of the Cu2–Cu2 pairs at 6.94 Å and none at 6.98 Å", "energy_meV_per_magnetic_atom": 5.0}]}, "structure": {"cell": {"a": 12.109, "b": 6.925, "c": 12.366, "beta": 91.57}, "sites": [["Rb", "8f", 0.1667, 0.4758, 0.3729], ["Cu", "4a", 0, 0, 0], ["Cu", "4e", 0, 0.9505, 0.25], ["Cl", "8f", 0.0729, 0.1923, 0.1403], ["Cl", "8f", 0.0844, 0.2793, 0.6474], ["Cl", "8f", 0.1621, 0.0207, 0.9111]], "relaxed_in": "r²SCAN", "starting_structure": "a measured one from the Crystallography Open Database"}, "measured": ["The measured magnetic order is antiferromagnetic, in an incommensurate helical pattern close to the 120° structure, by neutron diffraction, on a powder, at low temperature, for the crystal whose published structure has space group C2 (quoted by Maruyama et al., arXiv:cond-mat/0010388, 2000).", "A real order can be non-collinear, or repeat over a longer distance than any of the few arrangements that are calculated."], "ground_state": {"method": "r²SCAN", "program": "dft", "energy_above_hull_meV_per_atom": 9}, "notes_on_the_results": {"notes": ["By their coarse meshes of k-points, the list's energies can be several meV off.", "The crystal's relaxation began in space group C2 with 20 atoms in the primitive cell, and ended within 0.03 Å of the higher symmetry of space group C2/c.", "The crystal lies 9 meV per atom above another structure of this formula, one from the Materials Project in space group I4/mcm.", "Spins are parallel out to 6.22 Å, and opposed in all of the Cu1–Cu1 pairs at 6.92 Å and in all of the Cu2–Cu2 pairs at 6.92 Å. The spins form alternating (110) layers, 6.0 Å apart.", "This is the lowest state found from 11 collinear starts. The list's distances and energies, per Cu, are from rougher runs with fewer k-points, on the structure relaxed from parallel spins. With the two compared states relaxed and with the full k-points, this state lies 5.0 meV per Cu below parallel spins. The list leaves out further states, from +2.0 up.", "Without a U, the gap in r²SCAN of a compound with moments on an open d shell can be several times too narrow."]}}